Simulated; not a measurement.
{"formula": "Sr6Mg7H26", "space_group": "C2/m", "property": "refractive index and optical absorption", "method": {"name": "r²SCAN by independent particles, moved to HSE06's gap, without excitons, local fields, phonons or spin–orbit coupling", "program": "dft", "known_error": "In our tests on 54 crystals with direct gaps over 1.2 eV, it missed the refractive index measured below the gap by 3% on average, while Abbe numbers were about a quarter too high, and absorption near the edge was often only half the measured."}, "notes": ["The onsets share the error of HSE06's gap. In our tests on 150 semiconductors to which it gave 1 to 4 eV, HSE06 missed the measured gap by 0.3 eV on average, and was up to about 1 eV too narrow in ionic ones.", "Coordinates of k are in the reciprocal axes of the conventional cell.", "The remaining notes are on the crystal's structure and ground state.", "The measured crystal that matches it was made under high pressure, and may be only metastable at normal pressure.", "The gap in r²SCAN is typically 20 to 30% too narrow, by our tests."], "structure": {"cell": {"a": 18.14, "b": 5.618, "c": 11.549, "beta": 128.45}, "sites": [["Sr", "4i", 0.1443, 0, 0.4064], ["Sr", "4i", 0.1598, 0, 0.9018], ["Sr", "4i", 0.3512, 0, 0.8455], ["Mg", "2a", 0, 0, 0], ["Mg", "4h", 0, 0.2441, 0.5], ["Mg", "4i", 0.2783, 0, 0.2901], ["Mg", "4i", 0.4844, 0, 0.2207], ["H", "4i", 0.0931, 0, 0.5771], ["H", "4i", 0.1291, 0, 0.1684], ["H", "4i", 0.3503, 0, 0.0763], ["H", "4i", 0.3849, 0, 0.6708], ["H", "4i", 0.4122, 0, 0.4231], ["H", "8j", 0.0124, 0.2264, 0.6789], ["H", "8j", 0.0263, 0.2535, 0.9162], ["H", "8j", 0.2452, 0.2588, 0.6193], ["H", "8j", 0.2483, 0.2662, 0.8537]], "relaxed_in": "r²SCAN", "starting_structure": "a calculated one from the Materials Project"}, "values": {"refractive_index_at_long_wavelengths": 1.93, "electronic_permittivity": 3.74, "refractive_index_at_589_nm": 2.0, "refractive_index_at_589_nm_by_polarisation": {"at 64° from a": 1.99, "at 26° from c": 2.0, "along b": 2.01}, "birefringence_at_long_wavelengths": 0.013, "birefringence_at_589_nm": 0.015, "abbe_number": 20, "onset_of_direct_absorption_at_1_per_μm_eV": 4.35, "onset_above_band_gap_eV": 0.41, "onset_of_direct_absorption_at_10_per_μm_eV": 4.95, "direct_absorption_at_589_nm_per_μm": 0, "efficiency_of_an_ideal_solar_cell_0.5_μm_thick_by_direct_absorption_percent": 0.0}, "ground_state": {"method": "r²SCAN", "program": "dft", "energy_above_hull_meV_per_atom": 3, "magnetic_order": "none"}, "notes_on_the_results": {"notes": ["Every transition is moved up by 0.47 eV, which makes the least direct gap 4.32 eV, as in HSE06. The band gap in HSE06 is 3.94 eV, and without phonons nothing is absorbed between the two.", "The transition across r²SCAN's least direct gap, at a point near k = (0.4, 0, −0.38), is weak: its Kane energy 2|p|²/m is 0.03 eV, as a mean over polarisations. The first transition at that point whose mean Kane energy is 1 eV or more lies 0.92 eV higher.", "Some polarisation reaches 1 per μm at 4.33 eV, and at 4.47 eV all of them do, a spread of 0.14 eV. The first polarisation lies at 11° from a and the last perpendicular to the ab plane, 80° apart.", "Up to 11 eV, the mean ε₂, smoothed, has a peak of 7.0 at 6.6 eV."]}, "run_times": {"this_property": ["HSE06 single point with band energies (39 atoms, 16 k-points, bands at 8 k-points): 37 s on 16 vCPUs (AMD EPYC).", "r²SCAN single point with independent-particle optics, 2 runs (39 atoms, 45 k-points): 18 s (1 k-point for the optics, 93 empty bands) and 3.8 min (135 empty bands) on 16 vCPUs (AMD EPYC).", "Together these used 75 vCPU-minutes."]}}